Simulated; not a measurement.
{"formula": "RbRhAs", "space_group": "P4/nmm", "property": "relaxed structure and formation energy", "method": {"name": "r²SCAN+rVV10", "program": "dft", "known_error": "On layered crystals in our tests, it missed measured formation enthalpies by 0.08 eV per atom and volumes by 1.9% on average. Its competing phases and elements may have used any of our builds. Put on one zero, their energies agreed within 0.13 meV per atom in nine of ten, but about one magnetic run in fifty ended in another state."}, "notes": ["A learned potential took the relaxation's first steps, and DFT finished it. No distortion of lower symmetry was looked for, except any that an order of spins or orbitals brings, so the crystal may be unstable against one.", "The hull is built from a list of measured and predicted phases of these elements, in the same method. Most of those were relaxed by a learned potential and then loosely by DFT, which in a few left the potential's cell as it was.", "In our tests the cohesive energies of 22 transition metals missed by 0.4 eV per atom on average, and a compound carries its elements' errors in proportion.", "The states at the Fermi level are averaged over about 0.1 eV.", "The formation energy is relative to bcc Rb, fcc Rh and grey As.", "Our list of phases has no other structure of this formula, so none was compared."], "structure": {"origin_choice": 2, "cell": {"a": 4.021, "c": 11.152}, "sites": [["Rb", "2c", 0.25, 0.25, 0.2965], ["Rh", "2a", 0.75, 0.25, 0], ["As", "2c", 0.25, 0.25, 0.8772]], "relaxed_in": "r²SCAN+rVV10", "before_relaxation": {"source": "a calculated one, made by putting other elements into a structure from the Materials Project or the Crystallography Open Database and relaxing it with the learned potential PET-OMat", "space_group": "P4/nmm", "origin_choice": 2, "cell": {"a": 4.067, "c": 11.191}, "sites": [["Rb", "2c", 0.25, 0.25, 0.3021], ["Rh", "2a", 0.75, 0.25, 0], ["As", "2c", 0.25, 0.25, 0.8764]]}}, "values": {"formation_energy_eV_per_atom": -0.582, "energy_above_hull_meV_per_atom": 0, "cohesive_energy_eV_per_atom": 3.82, "band_gap_eV": 0.0, "states_at_fermi_level_per_eV_per_atom": 0.55, "unenhanced_sommerfeld_coefficient_mJ_per_K2_per_mol_of_atoms": 1.29, "density_g_per_cm3": 4.85, "volume_Å3_per_atom": 30.05, "magnetic_order": "none", "dimensions_of_bonding": 2, "is_polar": false, "nearest_neighbours_Å": {"Rh–As": 2.43, "Rb–As": 3.44}, "neighbours": {"Rb": "4 As at 3.44 Å [RbAs₄, all to one side, with angles of 72 and 111°]", "Rh": "4 As at 2.43 Å and 4 Rh at 2.84 Å [RhAs₄ tetrahedron]", "As": "4 Rh at 2.43 Å and 4 Rb at 3.44 Å [AsRh₄Rb₄ square antiprism]"}, "shortest_distances_of_other_pairs_Å": {"Rb–Rh": 3.87}, "lowest_mixture_of_other_formulas": [{"formula": "RbRh2As2", "space_group": "I4/mmm", "share_of_atoms": 0.833, "formation_energy_eV_per_atom": -0.693, "structure_is_from": "the Materials Project"}, {"formula": "Rb", "share_of_atoms": 0.167}], "energy_above_that_mixture_meV_per_atom": -5}, "notes_on_the_results": {"notes": ["Through its 4 As, Rh shares edges with 4 Rh, and corners with 4 Rh (Rh–As–Rh 111°). That count leaves out Rb.", "The strongest bonds, judged by their lengths, form layers, and the shortest contact between those is Rb–Rb at 5.36 Å.", "The relaxed crystal is itself among the listed phases, one from Alexandria.", "Weak moments appear on a coarse mesh of k-points, but the finest leaves only a net 0.15 μB in its cell of 6 atoms, which counts as a trace."]}, "run_times": {"relaxation_and_ground_state": ["The learned potential PET-MAD, first guess at the structure, which DFT may not use (6 atoms): 11 s on 4 vCPUs (AMD EPYC).", "r²SCAN+rVV10 single point, 8 runs: from 10 s (6 atoms, 196 k-points, light settings) to 25 s (12 atoms, 98 k-points, spin-polarised, light settings) on 4 vCPUs (Intel Xeon), summing to 2.4 min.", "r²SCAN+rVV10 single point, 2 runs (12 atoms, spin-polarised, light settings): 7 s (100 k-points) and 38 s (108 k-points) on 16 vCPUs (Intel Xeon).", "r²SCAN+rVV10 relaxation, 3 runs (6 atoms, spin-polarised): from 11 s (196 k-points, 6 steps) to 30 s (486 k-points, 5 steps) on 16 vCPUs (Intel Xeon), summing to 67 s.", "r²SCAN+rVV10 single point with band energies (6 atoms, 256 k-points, bands at 126 k-points): 9 s on 16 vCPUs (Intel Xeon).", "Together these used 43 vCPU-minutes."]}}